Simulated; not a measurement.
{"formula": "Cu2O", "space_group": "P2_1/m", "property": "optical response and colour of a metal", "method": {"name": "r²SCAN", "program": "dft", "known_error": "In our tests on 21 metals, its reflectance near 633 nm missed the measured one by 4 percentage points in the median, but by 19 to 28 in copper, TiN and AuAl₂, and in an earlier test by 38 in VN."}, "notes": ["The spectrum is that of independent particles, without local fields or spin–orbit coupling. The free electrons' damping isn't calculated, but taken as 0.1 eV. The transitions between bands are smeared by 0.1 eV, and their lifetimes, which would smooth peaks and dips, are left out.", "A reflectance is a flat surface's at normal incidence, and the colour is that of its mirror reflection in daylight. They and ε are means over polarisations. The film is free-standing and has that mean ε, and the sunlight is AM1.5G. The sphere is far smaller than the wavelength, and a value for a range is a mean over photon energy.", "r²SCAN puts the filled d bands of Cu too high, so any transitions from them begin too low, in a true metal by some tenths of an eV.", "The remaining notes are on the crystal's structure and ground state.", "r²SCAN binds monovalent Cu in oxides too weakly against divalent Cu and the metal, by about 0.1 eV for each Cu atom in our test against measurement. So it makes Cu₂O unstable against CuO and Cu, though the real one is stable.", "r²SCAN puts Cu's and Ag's filled d levels too high, so such a compound's gap is typically 0.8 to 1.5 eV too narrow, and can close."], "caution": "The crystal's structure or ground state is in some doubt; see the notes after the results.", "structure": {"cell": {"a": 3.211, "b": 5.191, "c": 4.547, "beta": 99.09}, "sites": [["Cu", "2a", 0, 0, 0], ["Cu", "2d", 0.5, 0, 0.5], ["O", "2e", 0.1433, 0.25, 0.2929]], "relaxed_in": "r²SCAN", "starting_structure": "a calculated one from the Open Quantum Materials Database"}, "values": {"unscreened_plasma_energy_of_free_electrons_eV": null, "polarisation_of_plasmon_and_onset": "none, as they are those of the mean ε", "lowest_plasmon_eV": null, "interband_onset_eV": null, "reflectance_percent": {"450 nm": 34, "550 nm": 30, "633 nm": 31, "650 nm": 31}, "permittivity_at_633_nm": {"ε1": 7.7, "ε2": 6.7}, "interband_ε2": {"0.5 eV": 3.7, "0.75 eV": 3.5, "1 eV": 4.6, "1.25 eV": 5.4, "1.5 eV": 6.0, "2 eV": 6.6, "3 eV": 8.6, "5 eV": 4.4}, "colour_CIELAB": {"L*": 62, "a*": 2, "b*": -4, "C*": 5}, "sunlight_absorbed_by_an_opaque_piece_percent": 69, "daylight_through_a_10_nm_film_percent": 51, "width_of_hyperbolic_range_eV": 0.0, "absorption_of_a_small_sphere_in_water_um2_per_um3": {"400 to 700 nm": 11, "700 to 1350 nm": 3.4}, "mean_interband_ε2_from_800_to_2500_nm": 4.6}, "ground_state": {"method": "r²SCAN", "program": "dft", "energy_above_hull_meV_per_atom": 162, "magnetic_order": "none"}, "notes_on_the_results": {"notes": ["In this method it is a semimetal, whose few free carriers depend on how the Fermi level is smeared. Their plasma energy comes out about 0.8 eV (1.0 at 20° from c, 0.8 along b and 0.4 at 10° from a), which is too rough to count as a value, and the plasmon gets none either.", "Up to 8 eV, the mean ε₂ of the transitions between bands has a local peak of 8.7 at 3.1 eV. It is already over 1 at 0.3 eV, the lowest energy that is looked at, so no onset is given.", "At 633 nm, by axis, ε is 6.1 + 9.9i at 44° from c, 8.2 + 2.1i at 35° from a and 8.7 + 8.0i along b. Depending on the polarisation, the reflectance runs from 24 to 36%, a contrast of 12 points.", "The absorption of a small sphere of it in water has no strong, clear peak between 0.5 and 5 eV, but rises to 50 μm² per μm³ by 5 eV. The sphere's plasmon needs ε₁ near −3.5 and a small ε₂.", "From 5.88 eV to 6.72 eV, ε₁ is negative for one polarisation and positive for another, and that is the widest of several such stretches. But to count as hyperbolic it has to be larger in size than ε₂ in both, and no such range is 0.05 eV wide. Within that stretch it comes nearest at 6.04 eV, where ε is −0.20 + 4.1i at 29° from a and 1.6 + 4.9i at 38° from c.", "The remaining notes are on the crystal's structure and ground state.", "The crystal's relaxation began in space group P2_1 with 6 atoms in the primitive cell, and ended within 0.03 Å of the higher symmetry of space group P2_1/m.", "Another structure of this formula, a measured one (COD 9007497) in space group Pn-3m, lies 136 meV per atom below the crystal."]}, "run_times": {"this_property": ["r²SCAN single point with independent-particle optics (6 atoms, 840 k-points, 25 empty bands): 60 min on 4 vCPUs (AMD EPYC)."]}}